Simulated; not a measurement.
{"formula": "GdCl3", "space_group": "P6_3/m", "property": "magnetic ordering temperature, exchange couplings and magnons", "method": {"name": "r²SCAN fit to collinear orders' energies, with a classical Monte Carlo", "program": "The DFT code and UppASD 6.0.2", "known_error": "Our tests had too few crystals with such spins to give its error."}, "notes": ["These values belong to the calculated collinear order, which may well not be the real one, and another order would have others.", "The couplings are from the energies of collinear orders, with the relaxed crystal held. 14 runs were made, in cells of up to 32 atoms. The k-meshes have 12 to 54 points.", "The Curie–Weiss temperature is much rougher than an ordering temperature, and can have the wrong sign where couplings compete.", "A coupling's neighbours are the number of such pairs that an atom of its first site has, on average.", "With the same couplings, quantum spins S would have mean-field and Curie–Weiss temperatures (S + 1)/S times as large as these classical ones.", "The model leaves out the spins' dipolar energy, which matters where they order at a few kelvin.", "The remaining notes are on the crystal's structure and ground state.", "The gap of a halide in r²SCAN is typically 25 to 35% too narrow, by our tests.", "r²SCAN can choose the wrong magnetic order, or give one to a crystal that really has none."], "caution": "Some of these results are doubtful; see the notes after them.", "values": {"curie_temperature_K": null, "mean_field_temperature_K": null, "curie_weiss_temperature_K": 3.8, "model_keeps_the_order": null, "magnon_bandwidth_meV": null, "mean_spins_with_what_they_induce_μB": {"Gd": 7.0}, "chief_couplings": [{"pair": "Gd–Gd", "distance_Å": 4.09, "neighbours": 2, "J_meV": -0.22}, {"pair": "Gd–Gd", "distance_Å": 4.76, "neighbours": 6, "J_meV": 0.24}]}, "measured": ["Measured: Curie-Weiss temperature 2.6 K."], "structure": {"cell": {"a": 7.447, "c": 4.09}, "sites": [["Gd", "2c", "1/3", "2/3", 0.25], ["Cl", "6h", 0.392, 0.0893, 0.25]], "relaxed_in": "r²SCAN", "starting_structure": "a measured one from the Crystallography Open Database"}, "ground_state": {"method": "r²SCAN", "program": "dft", "energy_above_hull_meV_per_atom": 0, "magnetic_order": "ferromagnetic", "kind_of_order_is_decided_in_this_method": false}, "notes_on_the_results": {"notes": ["They are fitted to E = −Σ J e·e over pairs of unit vectors, so a positive J favours parallel spins. There are 5 couplings, out to 8.2 Å, which take in those of longer bonds. Of the couplings, 3 are too small to tell from none, and taken as none. The fit misses the energies by 0.01 meV per spin, where those energies span 1.4 meV per spin.", "All of one atom's couplings add up to: Gd +0.99 meV.", "Cooled in UppASD, the model ends in a spiral with a period of about 22 Å, 0.01 meV per spin below this order. That gain is 2.8% of the cooled state's energy. In that state the Gd–Gd pairs at 4.09 Å that are parallel in this order have a mean cosine of +0.38, and the Gd–Gd pairs at 4.76 Å that are parallel in this order have a mean cosine of +0.83. The gain is under twice what the fit misses its own energies by, so it doesn't show which state is really lower.", "In a classical Monte Carlo (UppASD) the cooled state orders at 2.1 K, against 3.9 K in mean field. Since that state isn't the collinear order that was calculated, neither of its temperatures is given as a value.", "The remaining notes are on the crystal's structure and ground state.", "The magnetic order is undecided, since the lowest states are too close to rank with confidence.", "The gap depends on the order: in r²SCAN and on the same k-points, another state, with opposed spins and no net moment, has a gap that is 0.06 eV wider."]}, "run_times": {"this_property": ["r²SCAN single point, 8 runs (spin-polarised): from 12 s (8 atoms, 54 k-points) to 19 s (16 atoms, 24 k-points) on 4 vCPUs (AMD EPYC), summing to 2.0 min.", "r²SCAN single point, 6 runs (spin-polarised): from 7 s (16 atoms, 24 k-points) to 17 s (32 atoms, 12 k-points) on 16 vCPUs (AMD EPYC), summing to 70 s.", "UppASD, classical Heisenberg Monte Carlo temperature scan with the model's ground state (2 spins and 8 couplings per cell, supercells of some thousands of spins): 51 s on 16 vCPUs (AMD EPYC).", "Together these used 40 vCPU-minutes."]}}